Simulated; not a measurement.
{"formula": "TaNb2Si2", "space_group": "P4/mbm", "property": "Bader charges", "method": {"name": "r²SCAN, with Bader's analysis of the density", "program": "our DFT code", "known_error": "In our tests on over 100 crystals, our DFT code's and VASP's mean charges of an element differed by 0.01 e in the median, and by about 0.3 e at most, in perchlorates, where our DFT code's match a calculation with all the electrons."}, "notes": ["A Bader charge is not an oxidation state: in a salt it's usually smaller, and in an alloy it also counts how the atoms share the space.", "Our own script averages the atoms' charges, and gives any maximum of the density on a bond between two like atoms of a non-metal or metalloid to those atoms.", "Electrons between the atoms, as in an electride, count as an atom's unless the density has a maximum there.", "The values leave out spin–orbit coupling."], "values": {"mean_charges_e": {"Ta": 0.62, "Nb": 0.83, "Si": -1.14}, "mean_basin_volumes_Å3": {"Ta": 16.7, "Nb": 14.6, "Si": 16.5}}, "structure": {"cell": {"a": 6.711, "c": 3.499}, "sites": [["Ta", "2a", 0, 0, 0], ["Nb", "4h", 0.1721, 0.6721, 0.5], ["Si", "4g", 0.3726, 0.8726, 0]], "relaxed_in": "r²SCAN", "starting_structure": "a calculated one from the Alexandria database"}, "ground_state": {"method": "r²SCAN", "program": "our DFT code", "energy_above_hull_meV_per_atom": 13, "magnetic_order": "none"}, "run_times": {"this_property": ["Our DFT code, r²SCAN single point with Bader charges (10 atoms, 576 k-points): 31 s on 4 vCPUs (AMD EPYC)."]}}